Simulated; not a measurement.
{"formula": "NaOH", "space_group": "P2_1/m", "property": "vacancy", "of": {"defect": "O vacancy", "charge": 0}, "method": {"name": "r²SCAN+rVV10 supercell, relaxed in a fixed cell", "program": "dft", "known_error": "In 25 pure metals the vacancy's energy was 0.3 eV from the measured one on average and up to 1.1 eV off, and O's in twelve oxides 0.8 eV and up to 1.9; no alloy or metallic compound was checked, and of magnetic compounds only two oxides, whose O vacancies were 0.3 and 0.9 eV too high."}, "notes": ["It is in a supercell of 96 atoms that repeats every 10.3 Å.", "In the compound the chemical potential of O is at most its element's, and wherever it is lower, the vacancy costs less by as much.", "Only the neutral defect was calculated, though in a crystal with a gap a charged one may cost less.", "The remaining notes are on the crystal's structure and ground state.", "The gap in r²SCAN+rVV10 is typically 20 to 30% too narrow, by our tests."], "caution": "Some of these results are doubtful; see the notes after them.", "values": {"formation_energy_with_its_atom_put_in_its_element_eV": 3.76, "the_same_with_no_atom_moved_eV": 5.0, "element_as": "O₂ molecules", "change_of_net_moment_muB": 0.0}, "structure": {"cell": {"a": 3.328, "b": 3.47, "c": 5.14, "beta": 101.31}, "sites": [["Na", "2e", 0.1919, 0.25, 0.301], ["O", "2e", 0.2914, 0.25, 0.758], ["H", "2e", 0.5072, 0.25, 0.9131]], "relaxed_in": "r²SCAN+rVV10", "starting_structure": "a calculated one from the Materials Project"}, "ground_state": {"method": "r²SCAN+rVV10", "program": "dft", "energy_above_hull_meV_per_atom": 10, "magnetic_order": "none"}, "notes_on_the_results": {"notes": ["Another defect let the crystal relax to a form that is 4 meV per atom lower, so the crystal is unstable at 0 K, and these numbers are for the undistorted form.", "Relaxing moves the nearest atom, H, by 0.80 Å inwards. The distances that shorten by 0.4 Å or more, to under 3.6 Å, are 2 H–Na from 2.94 to 2.47 Å, 1 H–Na from 3.11 to 2.51 Å, 2 H–O from 3.60 to 3.02 Å, 1 H–H from 3.47 to 2.36 Å, 1 H–O from 3.97 to 3.32 Å and 2 H–O from 4.29 to 3.57 Å.", "The crystal's gap in r²SCAN+rVV10 is 4.23 eV, and the vacancy leaves no level deep in it, and no free electrons or holes. Its filled levels lie up to about 0.2 eV above the valence band, so any electrons that it frees lie there or lower.", "One Na lies 6.9 Å away, about as far as the supercell reaches, yet its bond to one H, which is 5.5 Å from the defect, goes from 2.38 to 2.55 Å. So the distortion may be that of the defect and its copies together, and a lone one's may differ. A learned potential (PET-OMat) finds the crystal itself ready to distort, which may be its own error, so DFT started from the undistorted crystal. Other minima weren't looked for, and one may be lower.", "The remaining notes are on the crystal's structure and ground state.", "The crystal lies 10 meV per atom above another structure of this formula, one from the Materials Project in space group Pbcm."]}, "run_times": {"this_property": ["The learned potential PET-OMat, relaxations of a supercell with a vacancy (95 atoms, 1 defect position): 3.9 min on 16 vCPUs (AMD EPYC).", "r²SCAN+rVV10 relaxation in a fixed cell, 2 runs (9 k-points): 14 s (96 atoms, 5 steps) and 41 s (95 atoms, 10 steps) on 16 vCPUs (AMD EPYC).", "r²SCAN+rVV10 single point, 4 runs (95 atoms): from 15 s (9 k-points) to 24 s (9 k-points, spin-polarised) on 16 vCPUs (AMD EPYC), summing to 84 s.", "r²SCAN+rVV10 single point, 2 runs (6 atoms): 6 s (288 k-points) and 6 s (144 k-points) on 4 vCPUs (AMD EPYC).", "Together these used 1.7 vCPU-hours.", "Its runs, timed or not, include those on the perfect crystal, but not any shared ones behind its element's energy."]}}